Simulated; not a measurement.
{"formula": "La2Mg3Co2Al", "space_group": "Cm", "property": "orbital make-up of the electronic states", "method": {"name": "r²SCAN, with Löwdin's projections of the states", "program": "our DFT code", "known_error": "In our tests on 61 crystals, our DFT code and VASP agreed within 0.05 eV on a centre and 1 point on a share nine times in ten, but another choice of orbitals often changes a share by 10 to 60% of itself, and typically moves a centre by 0.1 eV, or by 0.3 for an early metal's d and 0.7 for a metal's p."}, "notes": ["Our DFT code projects the states on free atoms' orbitals, made orthogonal by Löwdin's method, and our own script averages over energy, so counts and shares are approximate.", "A shell's centre is the mean energy of the middle 80% of its filled states, over all its element's atoms, and its marks are the means around their 10% and 90% points. Its count includes its share of the bonds, so a formally empty shell has one too.", "Energies are from the Fermi level, and states are counted down to −12 eV, or −17 for La 5d and Al 3p. A shell may have gaps between its marks, so its centre is a mean and needn't be a level. Weight in a distant band can pull a mark far out, and the centre too.", "Densities of states are of both spins, and are converged to about 5%, except beside narrow peaks and in dips. Those at the Fermi level are averaged over about 0.1 eV, so beside a steep edge they take in its tail.", "The rest of the states lies in shells that aren't named, such as most elements' outer s, or in no orbital, as between the atoms. Most metals' empty p shells aren't projected on, so their neighbours' counts and shares take in part of that weight.", "The d shell of La is wide enough to take in part of the neighbours' states, so its weight in the filled states and at the Fermi level can be too high.", "The f shell of La is empty in the free atom, so its count is mixed in from other states, and its weight in the filled states and at the Fermi level depends much on the projection.", "The remaining notes are on the crystal's structure and ground state.", "r²SCAN puts the magnetic metals Cr, Fe and Co too low in energy beside many of their compounds, so one that has been made can seem unstable, most of all where that element is among its competing phases."], "caution": "The crystal's structure or ground state is in some doubt; see the notes after the results.", "structure": {"cell": {"a": 9.884, "b": 4.481, "c": 7.66, "beta": 90.4}, "sites": [["La", "2a", 0, 0, 0], ["La", "2a", 0.0813, 0, 0.5146], ["Mg", "2a", 0.3765, 0, 0.3059], ["Mg", "2a", 0.379, 0, 0.7083], ["Mg", "2a", 0.7037, 0, 0.2001], ["Co", "2a", 0.2258, 0, 0.9844], ["Co", "2a", 0.8496, 0, 0.5238], ["Al", "2a", 0.7068, 0, 0.8099]], "relaxed_in": "r²SCAN", "starting_structure": "a calculated one from the Open Quantum Materials Database"}, "values": {"filled_shells": {"La 5d": {"electrons_per_atom": 2.8, "centre_eV": -1.93, "lower_mark_eV": -4.0, "upper_mark_eV": -0.4}, "La 4f": {"electrons_per_atom": 0.3, "centre_eV": -1.28, "lower_mark_eV": -2.3, "upper_mark_eV": -0.3}, "Co 3d": {"electrons_per_atom": 8.1, "centre_eV": -1.42, "lower_mark_eV": -2.3, "upper_mark_eV": -0.5}, "Al 3p": {"electrons_per_atom": 2.6, "centre_eV": -2.14, "lower_mark_eV": -5.2, "upper_mark_eV": -0.4}}, "states_at_the_fermi_level_per_eV_per_atom": 0.63, "mean_states_per_eV_per_atom_in_ranges_from_the_fermi_level": {"−1.5 to 0 eV": 1.1, "−0.3 to 0 eV": 0.73, "0 to 0.3 eV": 0.56, "0 to 1.5 eV": 0.5}, "shares_at_the_fermi_level_percent": {"Co 3d": 30, "La 5d": 28, "Al 3p": 12, "La 4f": 4, "the rest": 26}, "states_at_the_fermi_level_per_eV_per_atom_of_its_element": {"La 5d": 0.7, "La 4f": 0.099, "Co 3d": 0.76, "Al 3p": 0.58}}, "ground_state": {"method": "r²SCAN", "program": "our DFT code", "energy_above_hull_meV_per_atom": 122, "magnetic_order": "none", "kind_of_order_is_decided_in_this_method": false}, "notes_on_the_results": {"notes": ["Within 1.5 eV of the Fermi level the density of states, per eV and atom and averaged over about 0.1 eV, is highest (1.81) at the lower end of that range. Within 1.5 eV of the Fermi level it is lowest (0.27) at +0.65 eV.", "The remaining notes are on the crystal's structure and ground state.", "A rougher run with a net moment of 1 μB held in the primitive cell lay 10.9 meV per atom lower, so a state with moments probably lies lower."]}, "run_times": {"this_property": ["Our DFT code, r²SCAN single point with density of states (8 atoms, 405 k-points, 2,304-point k-mesh for the density of states): 80 s on 16 vCPUs (Intel Xeon)."]}}